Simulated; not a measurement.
{"formula": "Ba(NH2)2", "space_group": "I4_1/amd", "property": "orbital make-up of the electronic states", "method": {"name": "r²SCAN, with Löwdin's projections of the states", "program": "our DFT code", "known_error": "In our tests on 61 crystals, our DFT code and VASP agreed within 0.05 eV on a centre and 1 point on a share nine times in ten, but another choice of orbitals often changes a share by 10 to 60% of itself, and typically moves a centre by 0.1 eV, or by 0.3 for an early metal's d and 0.7 for a metal's p."}, "notes": ["Our DFT code projects the states on free atoms' orbitals, made orthogonal by Löwdin's method, and our own script averages over energy, so counts and shares are approximate.", "A shell's centre is the mean energy of the middle 80% of its filled states, over all its element's atoms, and its marks are the means around their 10% and 90% points. Its count includes its share of the bonds, so a formally empty shell has one too.", "What a shell has below the lowest energy that is counted, as in the 2s bands of N, O and F, is left out, so its count can be short.", "Energies are from the valence-band top, and states are counted down to −12 eV, or −17 for Ba 5p. A shell may have gaps between its marks, so its centre is a mean and needn't be a level. Weight in a distant band can pull a mark far out, and the centre too.", "The shares of the highest filled and the lowest empty state are means over any states that are degenerate with them. Those within 0.3 eV can differ, since a flatter band nearby can outweigh that state.", "The empty d shell of Ba is projected on for the shares, and not for the counts.", "The d shell of Ba is wide enough to take in part of the neighbours' states, so its weight in the filled states can be too high.", "These states are calculated without spin–orbit coupling, which would split Ba 5p.", "The remaining notes are on the crystal's structure and ground state.", "The gap in r²SCAN is typically 20 to 30% too narrow, by our tests."], "caution": "Some of these results are doubtful; see the notes after them.", "values": {"filled_shells": {"Ba 5p": {"electrons_per_atom": 6.0, "centre_eV": -11.31, "lower_mark_eV": -11.5, "upper_mark_eV": -11.0}, "N 2p": {"electrons_per_atom": 4.6, "centre_eV": -2.64, "lower_mark_eV": -6.1, "upper_mark_eV": -0.3}, "H 1s": {"electrons_per_atom": 0.4, "centre_eV": -5.79, "lower_mark_eV": -6.3, "upper_mark_eV": -3.2}}, "shares_within_0.3_eV_of_the_valence_band_top_percent": {"N 2p": 90, "Ba 5d": 4, "the rest": 6}, "shares_within_0.3_eV_of_the_conduction_band_bottom_percent": {"H 1s": 16, "N 2p": 6, "Ba 5d": 1, "the rest": 77}, "shares_of_the_highest_filled_state_percent": {"N 2p": 94, "Ba 5d": 1, "the rest": 5}, "shares_of_the_lowest_empty_state_percent": {"H 1s": 14, "N 2p": 4, "the rest": 82}}, "structure": {"origin_choice": 2, "cell": {"a": 5.842, "c": 11.877}, "sites": [["Ba", "4a", 0, 0.75, 0.125], ["N", "8e", 0, 0.25, 0.1098], ["H", "16h", 0, 0.1126, 0.5866]], "relaxed_in": "r²SCAN", "starting_structure": "a calculated one, made by putting other elements into a structure from the Materials Project or the Crystallography Open Database and relaxing it with the learned potential PET-OMat"}, "ground_state": {"method": "r²SCAN", "program": "our DFT code", "energy_above_hull_meV_per_atom": 16, "magnetic_order": "none"}, "notes_on_the_results": {"notes": ["The highest energy at which Ba 5p holds most of the states is −11.05 eV, and the next band begins 4.70 eV above that.", "The rest of the states lies in shells that aren't named, such as most elements' outer s, or in no orbital, as between the atoms. At the conduction-band bottom it is so large that the named shells are a poor description. Most metals' empty p shells aren't projected on, so their neighbours' counts and shares take in part of that weight.", "The remaining notes are on the crystal's structure and ground state.", "The crystal lies 16 meV per atom above another structure of this formula, one from our own calculations in space group P-1."]}, "run_times": {"this_property": ["Our DFT code, r²SCAN single point with density of states, 2 runs (14 atoms, 5×5×5 k-mesh, 11×11×11 k-mesh for the density of states): 6 to 8 s each on 16 vCPUs.", "Of these, the runs added for the analysis of the shells (methods run: r²SCAN) used 2.1 vCPU-minutes.", "Of these, the runs added for the analysis of the band edges (methods run: r²SCAN) used 96 vCPU-seconds.", "A calculation may also rest on runs that weren't added for it."]}}